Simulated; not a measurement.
{"formula": "Sr4In2Ga", "space_group": "R-3m", "property": "orbital make-up of the electronic states", "method": {"name": "r²SCAN, with Löwdin's projections of the states", "program": "our DFT code", "known_error": "In our tests on 61 crystals, our DFT code and VASP agreed within 0.05 eV on a centre and 1 point on a share nine times in ten, but another choice of orbitals often changes a share by 10 to 60% of itself, and typically moves a centre by 0.1 eV, or by 0.3 for an early metal's d and 0.7 for a metal's p."}, "notes": ["Our DFT code projects the states on free atoms' orbitals, made orthogonal by Löwdin's method, and our own script averages over energy, so counts and shares are approximate.", "A shell's centre is the mean energy of the middle 80% of its filled states, over all its element's atoms, and its marks are the means around their 10% and 90% points. Its count includes its share of the bonds, so a formally empty shell has one too.", "Energies are from the Fermi level, and states are counted down to −17 eV. A shell may have gaps between its marks, so its centre is a mean and needn't be a level. Weight in a distant band can pull a mark far out, and the centre too.", "Densities of states are of both spins, and are converged to about 5%, except beside narrow peaks and in dips. Those at the Fermi level are averaged over about 0.1 eV, so beside a steep edge they take in its tail.", "The rest of the states lies in shells that aren't named, such as most elements' outer s, or in no orbital, as between the atoms. Most metals' empty p shells aren't projected on, so their neighbours' counts and shares take in part of that weight.", "The empty d shell of Sr is projected on for the shares, and not for the counts.", "The d shell of Sr is wide enough to take in part of the neighbours' states, so its weight at the Fermi level can be too high.", "These states are calculated without spin–orbit coupling, which would split In 5p."], "caution": "The crystal's structure or ground state is in some doubt; see the notes after the results.", "values": {"filled_shells": {"In 5s": {"electrons_per_atom": 1.6, "centre_eV": -5.14, "lower_mark_eV": -5.9, "upper_mark_eV": -3.6}, "In 5p": {"electrons_per_atom": 3.1, "centre_eV": -1.0, "lower_mark_eV": -2.1, "upper_mark_eV": -0.2}, "Ga 4s": {"electrons_per_atom": 1.8, "centre_eV": -5.63, "lower_mark_eV": -6.6, "upper_mark_eV": -2.5}, "Ga 4p": {"electrons_per_atom": 2.4, "centre_eV": -1.34, "lower_mark_eV": -3.2, "upper_mark_eV": -0.7}}, "states_at_the_fermi_level_per_eV_per_atom": 0.48, "mean_states_per_eV_per_atom_in_ranges_from_the_fermi_level": {"−1.5 to 0 eV": 0.77, "−0.3 to 0 eV": 0.57, "0 to 0.3 eV": 0.52, "0 to 1.5 eV": 0.64}, "shares_at_the_fermi_level_percent": {"In 5p": 50, "Sr 4d": 39, "Ga 4p": 3, "Ga 4s": 1, "the rest": 6}, "states_at_the_fermi_level_per_eV_per_atom_of_its_element": {"Sr 4d": 0.32, "In 5s": 0.006, "In 5p": 0.85, "Ga 4s": 0.042, "Ga 4p": 0.12}}, "structure": {"cell": {"a": 5.668, "c": 28.002}, "sites": [["Sr", "6c", 0, 0, 0.123], ["Sr", "6c", 0, 0, 0.3732], ["In", "6c", 0, 0, 0.2506], ["Ga", "3a", 0, 0, 0]], "relaxed_in": "r²SCAN", "starting_structure": "a calculated one from the Alexandria database"}, "ground_state": {"method": "r²SCAN", "program": "our DFT code", "energy_above_hull_meV_per_atom": 86, "magnetic_order": "ferrimagnetic"}, "repeats": [{"of": "the analysis of the shells", "report": ["Our own script projected VASP's r²SCAN states of our DFT code's structure on free atoms' orbitals, made orthogonal by Löwdin's method, so counts and shares are approximate.", "Filled states per atom, of the shells that this analysis covers, with their centre, and in brackets their mean energies around the 10% and the 90% mark: In 5s, 1.6 electrons at −5.14 eV (−5.93 to −3.52); In 5p, 3.1 electrons at −0.99 eV (−2.13 to −0.23); Ga 4s, 1.8 electrons at −5.63 eV (−6.59 to −2.45); Ga 4p, 2.4 electrons at −1.34 eV (−3.26 to −0.67).", "Energies are from the Fermi level, and states are counted down to −17 eV. A shell may have gaps between its marks, and a little weight in a distant band can pull either one far out."]}, {"of": "the analysis of the Fermi level", "report": ["Our own script projected VASP's r²SCAN states of our DFT code's structure on free atoms' orbitals, made orthogonal by Löwdin's method, so counts and shares are approximate.", "States at the Fermi level, per eV and per atom of each element: Sr 4d 0.320, In 5s 0.006, In 5p 0.819, Ga 4s 0.041 and Ga 4p 0.113. So the states there are 39% Sr 4d, 50% In 5p, 1% Ga 4s, 3% Ga 4p and 6% in other orbitals. The d shell of Sr is wide enough to take in part of its neighbours' states, so its share can be too high.", "All the states, of both spins, per eV and atom: 0.467 at the Fermi level. Below it they average 0.578 over 0.3 eV and 0.769 over 1.5 eV, and above it 0.521 and 0.641.", "Within 1.5 eV of the Fermi level, and averaged over about 0.1 eV, that density is highest (1.11) at −1.10 eV, and stays above half of that from −1.68 to −0.12 eV, which reaches beyond those 1.5 eV. It is lowest (0.46) at −0.05 eV."]}], "notes_on_the_results": {"notes": ["Within 1.5 eV of the Fermi level the density of states, per eV and atom and averaged over about 0.1 eV, is highest (1.11) at −1.10 eV. It stays above half of that from −1.68 to −0.12 eV, which reaches beyond those 1.5 eV. Within 1.5 eV of the Fermi level it is lowest (0.46) at −0.05 eV.", "The remaining notes are on the crystal's structure and ground state.", "DFT often gives a metal weak moments that the real one lacks, so this one's may not be real."]}, "run_times": {"this_property": ["Our DFT code, r²SCAN single point with density of states, 2 runs (7 atoms, 8×8×8 k-mesh, 14×14×14 k-mesh for the density of states, spin-polarised): 75 to 83 s each on 16 vCPUs (AMD EPYC).", "Of these, the runs added for the analysis of the shells (methods run: r²SCAN) used 22 vCPU-minutes.", "Of these, the runs added for the analysis of the Fermi level (methods run: r²SCAN) used 20 vCPU-minutes.", "A calculation may also rest on runs that weren't added for it."]}}